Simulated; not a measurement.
{"formula": "LiAg2CuBr4", "space_group": "Pmn2_1", "property": "band gap", "method": {"name": "HSE06, without phonons or spin–orbit coupling, but for the values that name the coupling", "program": "dft", "known_error": "In our tests on 80 compounds of Cu or Ag, HSE06 missed the measured gap by 0.35 eV on average, and was usually too narrow."}, "notes": ["The remaining notes are on the crystal's structure and ground state.", "r²SCAN binds monovalent Cu in halides too weakly against divalent Cu and the metal, by 0.3 to 0.5 eV for each Cu atom in our tests against measurement. So it makes the real CuCl, CuBr and CuI unstable, and halides with less Cu too stable."], "structure": {"cell": {"a": 8.182, "b": 7.367, "c": 6.935}, "sites": [["Li", "2a", 0, 0.1666, 0], ["Ag", "4b", 0.2484, 0.3177, 0.4823], ["Cu", "2a", 0, 0.8307, 0.4975], ["Br", "2a", 0, 0.1313, 0.6416], ["Br", "2a", 0, 0.8584, 0.148], ["Br", "4b", 0.2454, 0.6679, 0.5986]], "relaxed_in": "r²SCAN+rVV10", "starting_structure": "a calculated one from the Alexandria database"}, "values": {"band_gap_eV": 2.74, "gap_type": "direct", "valence_top_at": "Γ", "conduction_bottom_at": "Γ", "least_direct_gap_eV": 2.74, "band_gap_with_spin_orbit_eV": 2.72}, "ground_state": {"method": "r²SCAN+rVV10", "program": "dft", "energy_above_hull_meV_per_atom": 57, "band_gap_eV": 1.43, "magnetic_order": "none"}, "notes_on_the_results": {"notes": ["The gap with spin–orbit coupling is HSE06's, less the 0.02 eV that the coupling takes from the gap in r²SCAN on this structure."]}, "run_times": {"this_property": ["HSE06 single point with band energies (16 atoms, 36 k-points, bands at 6 k-points): 19 s on 16 vCPUs (AMD EPYC).", "r²SCAN single point, 2 runs (16 atoms): 18 s (24 k-points) and 47 s (96 k-points) on 4 vCPUs (Intel Xeon).", "r²SCAN single point with band energies (16 atoms, 24 k-points, bands at 35 k-points): 16 s on 16 vCPUs (Intel Xeon).", "r²SCAN single point with band energies (16 atoms, 24 k-points, bands at 4 k-points): 21 s on 4 vCPUs (Intel Xeon).", "r²SCAN+SOC single point with band energies (16 atoms, 24 k-points, with a search for the band edges over many further k-points): 1.9 min on 16 vCPUs (Intel Xeon).", "Together these used 46 vCPU-minutes.", "Of these, the runs added for a study of the band edges with spin–orbit coupling (methods run: r²SCAN, r²SCAN+SOC) used 41 vCPU-minutes.", "A calculation may also rest on runs that weren't added for it."]}}